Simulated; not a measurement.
{"formula": "K3AgSn3Se8", "space_group": "P4/nbm", "property": "spin–orbit splittings at the band edges", "method": {"name": "r²SCAN with spin–orbit coupling", "program": "dft", "known_error": "In our tests on 11 semiconductors with no atom heavier than tellurium, r²SCAN's split-off energies were typically 5% under the measured ones (in Carrier and Wei, arXiv:cond-mat/0403409), while its gaps are usually too narrow, and its spin splittings have had only one test against measurement (Sakano et al., arXiv:1205.3005)."}, "notes": ["The bands, and so the gap, were made self-consistent with spin–orbit coupling, with no atom moved.", "The crystal has an inversion, which with time reversal keeps every level twofold, so no band's spins are split.", "The remaining notes are on the crystal's structure and ground state.", "r²SCAN+rVV10 puts Cu's and Ag's filled d levels too high, so such a compound's gap is typically 0.6 to 1.1 eV too narrow, and can close."], "values": {"r²SCAN_gap_without_the_coupling_eV": 1.48, "r²SCAN_gap_with_the_coupling_eV": 1.43, "valence_top_at": "Z", "conduction_bottom_at": "Γ", "valence_spin_splitting_meV": 0, "valence_spin_splitting_coefficient_α_eV_Å": 0, "conduction_spin_splitting_meV": 0, "conduction_spin_splitting_coefficient_α_eV_Å": 0}, "measured": ["Measured: band gap 1.8 eV."], "structure": {"origin_choice": 2, "cell": {"a": 8.066, "c": 13.462}, "sites": [["K", "2a", 0.25, 0.25, 0], ["K", "4g", 0.25, 0.25, 0.2707], ["Ag", "2c", 0.75, 0.25, 0], ["Sn", "2d", 0.75, 0.25, 0.5], ["Sn", "4h", 0.75, 0.25, 0.2397], ["Se", "8m", 0.0682, 0.9318, 0.1365], ["Se", "8m", 0.0826, 0.9174, 0.6252]], "relaxed_in": "r²SCAN+rVV10", "starting_structure": "a calculated one from the Materials Project"}, "ground_state": {"method": "r²SCAN+rVV10", "program": "dft", "energy_above_hull_meV_per_atom": 1, "magnetic_order": "none"}, "notes_on_the_results": {"notes": ["Without the coupling, neither edge is a threefold level that lies clear of the other bands, so no split-off energy is given."]}, "run_times": {"this_property": ["r²SCAN single point, 2 runs (30 atoms): 32 s (75 k-points) and 40 s (18 k-points) on 4 vCPUs.", "r²SCAN single point with band energies (30 atoms, 18 k-points, bands at 47 k-points): 4 s on one H100 GPU.", "r²SCAN single point with band energies (30 atoms, 18 k-points, bands at 42 k-points): 30 s on 16 vCPUs (AMD EPYC).", "r²SCAN single point with band energies, 2 runs (30 atoms, 18 k-points, bands at 45 k-points): 58 to 91 s each on 4 vCPUs (Intel Xeon 6975P-C).", "r²SCAN+SOC single point with band energies (30 atoms, 18 k-points, with a search for the band edges over many further k-points): 47 s on 16 vCPUs (Intel Xeon).", "Together these used 35 vCPU-minutes and 4 s of an H100."]}}